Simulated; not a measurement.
{"conductor": "Cu (fcc)", "space_group": "Fm-3m (225)", "shape": "a free-standing wire along [100]", "atoms_in_the_bare_cut's_repeat": "Cu5", "nominal_diameter_nm_at_r²SCAN's_lattice": 0.45, "series": ["The wires of Cu (fcc) along [100]"], "about": "The ballistic conductance counts the channels that are open along the current, with the atoms at rest. It's the most that this perfect periodic structure could pass, with ideal contacts, and isn't a resistivity: a real line conducts far less once it's longer than a mean free path, and roughness can scatter its surface's states most.", "method": "Plane-wave PAW DFT in VASP, in r²SCAN, PBEsol and RPBE, at 450 eV, with the datasets Cu, about 11 Å of vacuum and no dipole correction. The structure is r²SCAN's, and in PBEsol and RPBE it's scaled evenly to that method's own bulk volume, without being relaxed again. The self-consistent run, which gives the work function, has a Gaussian smearing of 0.06 eV, and k-points that span 60 Å or more. In its fixed potential we took the bands and their slopes at 72 k-points in r²SCAN, on a mesh that is 10 times as fine near the Fermi level. Our own script then continued each level linearly across its cell of that mesh, found the chemical potential at 300 K, and averaged the number of open channels over the electrons' energies. The bulk's values are calculated likewise, along the same direction. The nominal diameter and cross-section are those of a cylinder that holds the conductor's atoms at the bulk's mean volume for an atom. The excess energy is at 0 K, over as much of the bulk crystal as its atoms make. 1 fΩ m² is 10⁻¹⁵ Ω m², and one quantum is 77.5 µS.", "structure_found_by": "Of the round cuts of about this diameter through the crystal, we took the one that breaks the fewest bonds for its girth, by a count of bonds and not by DFT. It keeps r²SCAN's bulk lattice along its axis, in the shortest repeat. PBEsol relaxed all its atoms, both as cut and from a shaken start with no symmetry. The shaken one ended no lower, to within 4 meV, so r²SCAN then relaxed the other. Longer repeats and other packings weren't searched, so it needn't be the lowest form, and a real wire might reconstruct or break up. r²SCAN's relaxation has 0.1 eV of smearing, and k-points that span 40 Å or more. With those it also tried a start with parallel moments and one with mixed signs. No moment of 0.1 μB stayed that lowers the cell by 3 meV, so the final runs start with no spin. r²SCAN was also searched again with its final run's settings, from parallel and mixed moments, and the lowest settled state is taken if it's over 3 meV lower, in that method alone and with no further relaxation.", "tests": "Our sums gave free electrons' exact conductance within 1% in one, two and three dimensions, but they can miscount at a node or a small gap, usually upwards, unless the mesh there is very fine. Several metals' bulk conductances are within about 1% of those that a second code, our DFT code, gave by another method, and CoSi's and CuAl2's within 3%. A finer mesh moved most tested bulks' by at most about 1%. In six wires, of Cu, Ru, Mo, NiAl, CoSi and NbAs, a cutoff of 600 eV, 5 Å more vacuum or denser k-points in the self-consistent run moved r²SCAN's conductance by at most 1.3%, its excess energy by 0.2% and its work function by 0.09 eV (2%). Two other settings matter more. ", "lab_check": "The conductance hasn't been checked against measurements. The work functions missed our check, on 24 clean faces of ten elements, in films of 1.5 nm or more, against Derry, Kern and Worth's recommended values (as arXiv:1902.07811 quotes them). On average r²SCAN's were 0.28 eV (5.9%) off, PBEsol's 0.20 eV (4.2%) and RPBE's 0.41 eV (8.7%), mostly too low, where our mark was 5%. Their changes between faces were 38 to 43% off, against a mark of 35%, though about 89% had the right sign.", "doubts": ["Some of these results are doubtful; see the notes after them."], "results": {"r²SCAN": {"ballistic_conductance_along": {"[100]": {"in_quanta_of_2e2_over_h": 1.39, "per_area_of_the_cross_section_per_fOhm_m2": 0.674, "the_bulk's_per_fOhm_m2": 1.11, "over_the_bulk's": 0.609, "quanta_with_the_chemical_potential_shifted_by_eV": {"-0.2": 1.09, "-0.1": 1.01, "+0.1": 2.84, "+0.2": 3.01}, "conductivity_over_the_bulk's_if_all_states_had_one_lifetime": 0.339}}, "density_of_states_at_the_chemical_potential_per_eV_and_atom_of_the_conductor": 0.242, "the_bulk's_density_of_states": 0.282, "work_function_eV": 4.26, "excess_energy_eV_per_atom": 1.315, "excess_energy_per_nominal_surface_J_m2": 2.08}, "PBEsol": {"lengths_scaled_by": 0.9966, "ballistic_conductance_along": {"[100]": {"in_quanta_of_2e2_over_h": 1.43, "per_area_of_the_cross_section_per_fOhm_m2": 0.696, "the_bulk's_per_fOhm_m2": 1.12, "over_the_bulk's": 0.623, "quanta_with_the_chemical_potential_shifted_by_eV": {"-0.2": 1.2, "-0.1": 1.02, "+0.1": 2.86, "+0.2": 3.01}, "conductivity_over_the_bulk's_if_all_states_had_one_lifetime": 0.349}}, "density_of_states_at_the_chemical_potential_per_eV_and_atom_of_the_conductor": 0.259, "the_bulk's_density_of_states": 0.295, "work_function_eV": 4.35, "excess_energy_eV_per_atom": 1.356, "excess_energy_per_nominal_surface_J_m2": 2.16}, "RPBE": {"lengths_scaled_by": 1.0272, "ballistic_conductance_along": {"[100]": {"in_quanta_of_2e2_over_h": 1.59, "per_area_of_the_cross_section_per_fOhm_m2": 0.733, "the_bulk's_per_fOhm_m2": 1.05, "over_the_bulk's": 0.697, "quanta_with_the_chemical_potential_shifted_by_eV": {"-0.2": 1.03, "-0.1": 1.02, "+0.1": 2.91, "+0.2": 3.03}, "conductivity_over_the_bulk's_if_all_states_had_one_lifetime": 0.381}}, "density_of_states_at_the_chemical_potential_per_eV_and_atom_of_the_conductor": 0.316, "the_bulk's_density_of_states": 0.309, "work_function_eV": 4.11, "excess_energy_eV_per_atom": 0.982, "excess_energy_per_nominal_surface_J_m2": 1.47}}, "agreement_on_the_conductance_per_area": {"[100]": {"range_across_methods_as_percent_of_their_mean": 8, "it_is": "below the bulk's in every method"}}, "inside_the_wire": {"about": "In r²SCAN. The shares of the conductance along [100] weigh each state by its projections on the atoms' spheres, which favour d orbitals.", "a_bond_joins_atoms_of_the_ideal_cut_within_A": 3.03, "percent_of_the_bulk's_bonds_lost": 57, "mean_change_in_a_bond's_length_percent": -4.6, "widest_distance_across_between_nuclei_A": 3.6, "percent_of_atoms_that_lost_a_bond": 100, "percent_of_the_conductance_on_those": 100}, "structure_in_r²SCAN": {"repeat_A": [[3.5756, 0.0, 0.0]], "currents'_directions": {"[100]": [1.0, 0.0, 0.0]}, "atoms_A": [["Cu", 0.0, 3.174, 6.564], ["Cu", 1.788, 4.429, 7.722], ["Cu", 1.788, 4.227, 5.345], ["Cu", 1.788, 2.026, 7.484], ["Cu", 0.0, 5.519, 6.445]]}, "notes_on_the_results": {"doubts": ["In r²SCAN, PBEsol and RPBE the conductance changes by over half within 0.1 eV of the chemical potential, so a small error in the levels would move it much."]}, "run_times": ["r²SCAN relaxation of a bulk crystal, in VASP (1 atoms): 18 s on 16 vCPUs (AMD EPYC).", "r²SCAN bands of a bulk crystal, in VASP (1 atoms): 175 s on 16 vCPUs (AMD EPYC).", "PBEsol relaxation of a bulk crystal, in VASP, 2 runs (1 atoms): 5 to 10 s each on 16 vCPUs (AMD EPYC).", "PBEsol bands of a bulk crystal, in VASP (1 atoms): 83 s on 16 vCPUs (AMD EPYC).", "RPBE relaxation of a bulk crystal, in VASP, 2 runs (1 atoms): 6 to 14 s each on 16 vCPUs (AMD EPYC).", "RPBE bands of a bulk crystal, in VASP (1 atoms): 78 s on 16 vCPUs (AMD EPYC).", "PBEsol relaxation of a wire, in VASP, 2 runs (5 atoms): 61 to 63 s each on 16 vCPUs (AMD EPYC, Intel Xeon).", "r²SCAN relaxation of a wire, in VASP (5 atoms): 128 s on 16 vCPUs (Intel Xeon).", "r²SCAN single point of a wire, in VASP, 4 runs (5 atoms): 83 to 152 s each on 16 vCPUs (AMD EPYC).", "r²SCAN bands of a wire, in VASP (5 atoms): 266 s on 16 vCPUs (AMD EPYC).", "r²SCAN single point of a bulk crystal, in VASP (1 atoms): 35 s on 16 vCPUs (AMD EPYC).", "PBEsol bands of a wire, in VASP (5 atoms): 175 s on 16 vCPUs (AMD EPYC).", "PBEsol single point of a bulk crystal, in VASP (1 atoms): 22 s on 16 vCPUs (AMD EPYC).", "RPBE bands of a wire, in VASP (5 atoms): 121 s on 16 vCPUs (AMD EPYC).", "RPBE single point of a bulk crystal, in VASP (1 atoms): 20 s on 16 vCPUs (AMD EPYC)."]}